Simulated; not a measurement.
{"series": "Fluorite oxides with 2 Mg on cation sites and 2 anion vacancies, in a cell of 32 formula units, as a (001) film at 0% strain", "what_changes": "the host", "about": "These values are gathered from the members' own records, and the series may have further members that aren't given here. A pair of members is compared in the methods that have both. The methods disagree on it if two put it in opposite orders, each by more than any stated margin, and it's otherwise too close to tell if one is within that margin. Signs are counted likewise. A percentage is null where the mean size is within the margin. Agreement between methods doesn't show that they're right.", "quantities": [{"quantity": "the monoclinic (P2₁/c) phase's energy over that of the polar phase in the film's named orientation, in meV per formula unit", "methods_and_checks": ["DFT, from structures that the learned potential PET-MAD proposed. Each semilocal functional has its own relaxations, and any other method is a single point on those of r²SCAN+rVV10. A film is a bulk cell, strained from its own composition's stress-free polar phase. This phase takes its lowest orientation on that plane in r²SCAN+rVV10, while the polar one that it's set against isn't turned. The other methods mostly keep that orientation, which needn't be their lowest. The nearest checks against measurements follow, for r²SCAN+rVV10. The tetragonal phase's energy over the monoclinic's at 0 K, against the heats of that change in hot HfO2 and ZrO2: 28% too high on 2 values (mark 30%); the change is 98% off. This missed our marks. Whether the dopants with which one lab found a high remanent polarisation (Y, La, Sr, Ba, Nd, Sm and Er) favour polar over monoclinic HfO2, at 6.25%, more than those with a low one (Al, Ga, In, Mg, Co and Ni): 42 of 42 pairs go the right way. This met our marks. The order within either group wasn't tested. Which way HfO2's phases move with more Y, Sr, Ba, Mg or Ce, against experiment: 5 of 6 go the right way. This met our marks. The wrong one is Mg's."], "members": [{"member": "Hf0.5Zr0.5O2", "r²SCAN": -46.1, "PBEsol": -47.9, "LDA": -36.7, "HSE06": -55.5}, {"member": "HfO2", "r²SCAN": -53.2, "PBEsol": -53.3, "LDA": -44.1, "HSE06": -58.6}, {"member": "ZrO2", "note": "The polar phase isn't kept in LDA. Its own record lists a doubt. The cell that is listed as the polar phase is strongly distorted, and lies 27% of the way to the tetragonal phase.", "r²SCAN": -44.3, "PBEsol": -46.8, "HSE06": -56.4}]}, {"quantity": "the tetragonal (P4₂/nmc) phase's energy over that of the polar phase in the film's named orientation, in meV per formula unit", "methods_and_checks": ["DFT, from structures that the learned potential PET-MAD proposed. Each semilocal functional has its own relaxations, and any other method is a single point on those of r²SCAN+rVV10. A film is a bulk cell, strained from its own composition's stress-free polar phase. This phase takes its lowest orientation on that plane in r²SCAN+rVV10, while the polar one that it's set against isn't turned. The other methods mostly keep that orientation, which needn't be their lowest. The nearest checks against measurements follow, for r²SCAN+rVV10. The tetragonal phase's energy over the monoclinic's at 0 K, against the heats of that change in hot HfO2 and ZrO2: 28% too high on 2 values (mark 30%); the change is 98% off. This missed our marks. Whether the dopants with which one lab found a high remanent polarisation (Y, La, Sr, Ba, Nd, Sm and Er) favour polar over monoclinic HfO2, at 6.25%, more than those with a low one (Al, Ga, In, Mg, Co and Ni): 42 of 42 pairs go the right way. This met our marks. The order within either group wasn't tested. Which way HfO2's phases move with more Y, Sr, Ba, Mg or Ce, against experiment: 5 of 6 go the right way. This met our marks. The wrong one is Mg's."], "members": [{"member": "Hf0.5Zr0.5O2", "r²SCAN": 12.4, "PBEsol": 7.6, "LDA": -2.5, "HSE06": 10.2}, {"member": "HfO2", "note": "Its own record lists a doubt. The cell that is listed as tetragonal is so only on average. It has distorted with the cell's own period, and only 53% of the Hf and Zr that could have eight bonds keep them. An undistorted tetragonal phase would lie higher.", "r²SCAN": 23.5, "PBEsol": 18.8, "LDA": 13.1, "HSE06": 19.1}, {"member": "ZrO2", "note": "The polar phase isn't kept in LDA. Its own record lists a doubt. The cell that is listed as the polar phase is strongly distorted, and lies 27% of the way to the tetragonal phase.", "r²SCAN": -3.7, "PBEsol": -7.5, "HSE06": -3.5}]}, {"quantity": "the best-oriented polar phase's energy over that of the polar phase in the film's named orientation, in meV per formula unit", "methods_and_checks": ["DFT, from structures that the learned potential PET-MAD proposed. Each semilocal functional has its own relaxations, and any other method is a single point on those of r²SCAN+rVV10. A film is a bulk cell, strained from its own composition's stress-free polar phase. This phase takes its lowest orientation on that plane in r²SCAN+rVV10, while the polar one that it's set against isn't turned. The other methods mostly keep that orientation, which needn't be their lowest. The nearest checks against measurements follow, for r²SCAN+rVV10. The tetragonal phase's energy over the monoclinic's at 0 K, against the heats of that change in hot HfO2 and ZrO2: 28% too high on 2 values (mark 30%); the change is 98% off. This missed our marks. Whether the dopants with which one lab found a high remanent polarisation (Y, La, Sr, Ba, Nd, Sm and Er) favour polar over monoclinic HfO2, at 6.25%, more than those with a low one (Al, Ga, In, Mg, Co and Ni): 42 of 42 pairs go the right way. This met our marks. The order within either group wasn't tested. Which way HfO2's phases move with more Y, Sr, Ba, Mg or Ce, against experiment: 5 of 6 go the right way. This met our marks. The wrong one is Mg's."], "members": [{"member": "Hf0.5Zr0.5O2", "r²SCAN+rVV10": 0.0, "r²SCAN": 0.0, "PBEsol": 0.0, "LDA": 0.0, "HSE06": 0.0}, {"member": "HfO2", "r²SCAN+rVV10": 0.0, "r²SCAN": 0.0, "PBEsol": 0.0, "LDA": 0.0, "HSE06": 0.0}, {"member": "ZrO2", "note": "The polar phase isn't kept in LDA. Its own record lists a doubt. The cell that is listed as the polar phase is strongly distorted, and lies 27% of the way to the tetragonal phase. The cell that is listed as the best-oriented polar phase is strongly distorted, and lies 31% of the way to the tetragonal phase.", "PBEsol": -2.1, "HSE06": -2.7}]}, {"quantity": "the polar phase's gap, in eV", "methods_and_checks": ["DFT, from structures that the learned potential PET-MAD proposed. Each semilocal functional has its own relaxations, and any other method is a single point on those of r²SCAN+rVV10. A film is a bulk cell, strained from its own composition's stress-free polar phase. The gap counts a defect's level. The nearest checks against measurements follow. The HSE06 gap, against a film of Hf0.5Zr0.5O2: 6% too high on 1 value (mark 10%). This met our marks."], "members": [{"member": "Hf0.5Zr0.5O2", "r²SCAN+rVV10": 4.26, "r²SCAN": 4.3, "PBEsol": 3.78, "LDA": 3.8, "HSE06": 5.38}, {"member": "HfO2", "r²SCAN+rVV10": 4.32, "r²SCAN": 4.38, "PBEsol": 3.85, "LDA": 3.84, "HSE06": 5.46}, {"member": "ZrO2", "note": "The polar phase isn't kept in LDA. Its own record lists a doubt. The cell that is listed as the polar phase is strongly distorted, and lies 27% of the way to the tetragonal phase.", "r²SCAN+rVV10": 4.29, "r²SCAN": 4.23, "PBEsol": 3.71, "HSE06": 5.39}], "agreement": {"margin": 0.03, "all methods": {"on_each_member's_sign": {"agree": 3, "disagree": 0}, "on_each_pair's_order": {"agree": 1, "disagree": 0, "too_close_to_tell": 2}}, "r²SCAN against r²SCAN+rVV10": {"on_each_member's_sign": {"agree": 3, "disagree": 0}, "on_each_pair's_order": {"agree": 1, "disagree": 0, "too_close_to_tell": 2}, "mean_difference": 0.0133, "mean_absolute_difference_as_percent_of_the_mean_size": 1.2, "mean_absolute_difference_in_changes_between_members_as_percent_of_their_mean_size": 200.0}, "PBEsol against r²SCAN+rVV10": {"on_each_member's_sign": {"agree": 3, "disagree": 0}, "on_each_pair's_order": {"agree": 1, "disagree": 0, "too_close_to_tell": 2}, "mean_difference": -0.51, "mean_absolute_difference_as_percent_of_the_mean_size": 11.9, "mean_absolute_difference_in_changes_between_members_as_percent_of_their_mean_size": 183.3}, "HSE06 against r²SCAN+rVV10": {"on_each_member's_sign": {"agree": 3, "disagree": 0}, "on_each_pair's_order": {"agree": 1, "disagree": 0, "too_close_to_tell": 2}, "mean_difference": 1.12, "mean_absolute_difference_as_percent_of_the_mean_size": 26.1, "mean_absolute_difference_in_changes_between_members_as_percent_of_their_mean_size": 66.7}, "LDA against r²SCAN+rVV10": {"on_each_member's_sign": {"agree": 2, "disagree": 0}, "on_each_pair's_order": {"agree": 1, "disagree": 0}, "mean_difference": -0.47, "mean_absolute_difference_as_percent_of_the_mean_size": 11.0, "mean_absolute_difference_in_changes_between_members_as_percent_of_their_mean_size": 33.3}}}, {"quantity": "the barrier to uniform reversal by the tetragonal structure, in meV per formula unit", "methods_and_checks": ["DFT, from structures that the learned potential PET-MAD proposed. Each semilocal functional has its own relaxations, and any other method is a single point on those of r²SCAN+rVV10. A film is a bulk cell, strained from its own composition's stress-free polar phase. A barrier is its top over the starting state, so it leaves out the larger climb from any lower structure on the way. Barriers have no measured values. The nearest checks against measurements follow, for r²SCAN+rVV10. The steepest slope of a uniform reversal's energy against its polarisation, on the route where it's least, against the coercive fields along c of (111) HfO2 films with Ce, Y or Zr: 7.7 times as large on 5 values (mark 50%). This missed our marks. Films switch by nuclei and moving walls."], "members": [{"member": "Hf0.5Zr0.5O2", "r²SCAN+rVV10": 37.5, "r²SCAN": 38.1, "PBEsol": 35.6, "LDA": 32.1, "HSE06": 36.3}, {"member": "HfO2", "r²SCAN+rVV10": 50.4, "r²SCAN": 51.0, "PBEsol": 47.2, "LDA": 45.3, "HSE06": 47.0}, {"member": "ZrO2", "note": "The polar phase isn't kept in LDA. Its own record lists a doubt. The cell that is listed as the polar phase is strongly distorted, and lies 27% of the way to the tetragonal phase. The free path reaches the same state as the route by the tetragonal structure over a lower top whose rows are also in step, so that band's barrier may be only an upper bound. The rest of the free path needn't be uniform, though. In PBEsol the band by the tetragonal structure settled on another way than in r²SCAN+rVV10, so its top (20.0 meV per formula unit) isn't counted as this route's barrier.", "r²SCAN": 19.6, "HSE06": 15.5}]}, {"quantity": "the barrier to uniform reversal across the cation planes, in meV per formula unit", "methods_and_checks": ["DFT, from structures that the learned potential PET-MAD proposed. Each semilocal functional has its own relaxations, and any other method is a single point on those of r²SCAN+rVV10. A film is a bulk cell, strained from its own composition's stress-free polar phase. A barrier is its top over the starting state, so it leaves out the larger climb from any lower structure on the way. Barriers have no measured values. The nearest checks against measurements follow, for r²SCAN+rVV10. The steepest slope of a uniform reversal's energy against its polarisation, on the route where it's least, against the coercive fields along c of (111) HfO2 films with Ce, Y or Zr: 7.7 times as large on 5 values (mark 50%). This missed our marks. Films switch by nuclei and moving walls."], "members": [{"member": "Hf0.5Zr0.5O2", "r²SCAN+rVV10": 161.3, "r²SCAN": 169.7, "PBEsol": 158.7, "LDA": 159.6, "HSE06": 183.4}, {"member": "HfO2", "r²SCAN+rVV10": 171.1, "r²SCAN": 180.0, "PBEsol": 168.3, "LDA": 167.7, "HSE06": 193.4}, {"member": "ZrO2", "note": "The polar phase isn't kept in LDA. Its own record lists a doubt. The cell that is listed as the polar phase is strongly distorted, and lies 27% of the way to the tetragonal phase. On the route across the cation planes, in r²SCAN+rVV10, r²SCAN and PBEsol, an atom ends on another site than its own, as when it fills a vacancy. That hop is part of the route's energies and of the charge that it moves.", "r²SCAN": 143.5, "PBEsol": 133.7, "HSE06": 160.1}]}, {"quantity": "the barrier on the lowest free path found, in meV per formula unit", "methods_and_checks": ["DFT, from structures that the learned potential PET-MAD proposed. Each semilocal functional has its own relaxations, and any other method is a single point on those of r²SCAN+rVV10. A film is a bulk cell, strained from its own composition's stress-free polar phase. A barrier is its top over the starting state, so it leaves out the larger climb from any lower structure on the way. On a free path the rows of atoms needn't reverse in step, so its barrier depends on the cell's size. The main method is r²SCAN+rVV10. The other methods have only the saddle that is highest in the main one. Barriers have no measured values. The nearest checks against measurements follow, for r²SCAN+rVV10. The steepest slope of a uniform reversal's energy against its polarisation, on the route where it's least, against the coercive fields along c of (111) HfO2 films with Ce, Y or Zr: 7.7 times as large on 5 values (mark 50%). This missed our marks. Films switch by nuclei and moving walls."], "members": [{"member": "Hf0.5Zr0.5O2", "r²SCAN+rVV10": 28.3, "r²SCAN": 28.8, "PBEsol": 27.3, "LDA": 22.4, "HSE06": 29.3}, {"member": "HfO2", "r²SCAN+rVV10": 41.5, "r²SCAN": 42.0, "PBEsol": 38.7, "LDA": 33.5, "HSE06": 39.1}, {"member": "ZrO2", "note": "The polar phase isn't kept in LDA. Its rows are in step at its top. Its own record lists a doubt. The cell that is listed as the polar phase is strongly distorted, and lies 27% of the way to the tetragonal phase.", "r²SCAN": 13.1, "PBEsol": 12.2, "HSE06": 12.7}]}, {"quantity": "the polarisation that reverses by the tetragonal structure, in μC/cm²", "methods_and_checks": ["DFT, from structures that the learned potential PET-MAD proposed. Each semilocal functional has its own relaxations, and any other method is a single point on those of r²SCAN+rVV10. A film is a bulk cell, strained from its own composition's stress-free polar phase. The nearest checks against measurements follow, for r²SCAN+rVV10. The polarisation by the tetragonal route, against spontaneous ones inferred from Y-doped HfO2 films: 12% off on 3 values (mark 20%). This met our marks. That polarisation, against √3 times the remanent one of (111) HfO2 films with Ce, Y or Zr: 2.1 times as large on 5 values (mark 20%); the changes are 46% off; 2 of 2 go the right way. This missed our marks. A remanent value counts only the part of a film that is polar and switches."], "members": [{"member": "Hf0.5Zr0.5O2", "r²SCAN+rVV10": 45.6, "r²SCAN": 44.4, "PBEsol": 46.3, "LDA": 47.5}, {"member": "HfO2", "r²SCAN+rVV10": 46.5, "r²SCAN": 45.3, "PBEsol": 47.0, "LDA": 48.8}, {"member": "ZrO2", "note": "The polar phase isn't kept in LDA. Its own record lists a doubt. The cell that is listed as the polar phase is strongly distorted, and lies 27% of the way to the tetragonal phase.", "r²SCAN": 42.2, "PBEsol": 44.5}]}, {"quantity": "the polarisation that reverses across the cation planes, in μC/cm²", "methods_and_checks": ["DFT, from structures that the learned potential PET-MAD proposed. Each semilocal functional has its own relaxations, and any other method is a single point on those of r²SCAN+rVV10. A film is a bulk cell, strained from its own composition's stress-free polar phase. The nearest checks against measurements follow, for r²SCAN+rVV10. The polarisation by the tetragonal route, against spontaneous ones inferred from Y-doped HfO2 films: 12% off on 3 values (mark 20%). This met our marks. That polarisation, against √3 times the remanent one of (111) HfO2 films with Ce, Y or Zr: 2.1 times as large on 5 values (mark 20%); the changes are 46% off; 2 of 2 go the right way. This missed our marks. A remanent value counts only the part of a film that is polar and switches."], "members": [{"member": "Hf0.5Zr0.5O2", "r²SCAN+rVV10": 69.4, "r²SCAN": 70.0, "PBEsol": 68.9, "LDA": 69.5}, {"member": "HfO2", "r²SCAN+rVV10": 69.4, "r²SCAN": 70.0, "PBEsol": 68.9, "LDA": 69.2}, {"member": "ZrO2", "note": "The polar phase isn't kept in LDA. Its own record lists a doubt. The cell that is listed as the polar phase is strongly distorted, and lies 27% of the way to the tetragonal phase. On the route across the cation planes, in r²SCAN+rVV10, r²SCAN and PBEsol, an atom ends on another site than its own, as when it fills a vacancy. That hop is part of the route's energies and of the charge that it moves.", "r²SCAN": 72.8, "PBEsol": 71.7}]}]}